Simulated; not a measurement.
{"formula": "SrPd2Bi3", "space_group": "C2/m", "property": "optical response and colour of a metal", "method": {"name": "r²SCAN+rVV10", "program": "dft", "known_error": "In our tests on 21 metals, its reflectance near 633 nm missed the measured one by 4 percentage points in the median, but by 19 to 28 in copper, TiN and AuAl₂, and in an earlier test by 38 in VN."}, "notes": ["The spectrum is that of independent particles, without local fields or spin–orbit coupling. The free electrons' damping isn't calculated, but taken as 0.1 eV. The transitions between bands are smeared by 0.1 eV, and their lifetimes, which would smooth peaks and dips, are left out.", "A reflectance is a flat surface's at normal incidence, and the colour is that of its mirror reflection in daylight. They and ε are means over polarisations. The film is free-standing and has that mean ε, and the sunlight is AM1.5G. The sphere is far smaller than the wavelength, and a value for a range is a mean over photon energy.", "The lowest plasmon is taken as the first energy at which ε₁ rises through zero with an ε₂ under 2, or under 5 if that zero is sharp. The strongest peak of energy loss can lie far higher. Over 8 eV ε₁ often grazes zero, so the plasmon can be many eV wide, and another zero could have counted. Its energy hasn't been tested against measurement."], "values": {"unscreened_plasma_energy_of_free_electrons_eV": 3.32, "least_unscreened_plasma_energy_over_polarisations_eV": 2.38, "polarisation_of_plasmon_and_onset": "in the direction in which the crystal conducts best", "lowest_plasmon_eV": 12.25, "interband_onset_eV": null, "reflectance_percent": {"450 nm": 52, "550 nm": 60, "633 nm": 61, "650 nm": 62}, "permittivity_at_633_nm": {"ε1": -7.3, "ε2": 19}, "interband_ε2": {"0.5 eV": 91, "0.75 eV": 62, "1 eV": 43, "1.25 eV": 33, "1.5 eV": 27, "2 eV": 19, "3 eV": 10, "5 eV": 6.9}, "plasmonic_quality_−ε1/ε2_at_633_nm": 0.39, "colour_CIELAB": {"L*": 81, "a*": -1, "b*": 7, "C*": 7}, "sunlight_absorbed_by_an_opaque_piece_percent": 37, "daylight_through_a_10_nm_film_percent": 27, "width_of_hyperbolic_range_eV": 0.0, "absorption_of_a_small_sphere_in_water_um2_per_um3": {"400 to 700 nm": 20, "700 to 1350 nm": 4.6}, "mean_interband_ε2_from_800_to_2500_nm": 47}, "structure": {"cell": {"a": 17.099, "b": 4.367, "c": 9.051, "beta": 111.86}, "sites": [["Sr", "4i", 0.1208, 0, 0.1251], ["Pd", "4i", 0.191, 0, 0.6487], ["Pd", "4i", 0.4885, 0, 0.1472], ["Bi", "4i", 0.0326, 0, 0.682], ["Bi", "4i", 0.3184, 0, 0.1451], ["Bi", "4i", 0.3371, 0, 0.5589]], "relaxed_in": "r²SCAN+rVV10", "starting_structure": "a calculated one from the Alexandria database"}, "ground_state": {"method": "r²SCAN+rVV10", "program": "dft", "energy_above_hull_meV_per_atom": 128, "magnetic_order": "none"}, "notes_on_the_results": {"notes": ["The free electrons' plasma energy is 3.32 eV (3.8 along b, 3.6 along a and 2.4 perpendicular to the ab plane). The plasmon is given for light polarised in the direction in which the crystal conducts best. With the transitions between bands, the lowest plasmon lies at 12.25 eV, where that polarisation's ε₁ rises through zero and ε₂, with the free electrons' part, is 1.2.", "For light polarised in the direction in which the crystal conducts best, the ε₂ of the transitions between bands is already over 1 at 0.3 eV, the lowest energy that is looked at, so no onset is given. A clear window, in which it stays under 1 just above the plasmon, is looked for only where the plasmon lies under 5 eV.", "At 633 nm, depending on the polarisation, the reflectance runs from 56 to 64%, a contrast of 8 points.", "The absorption of a small sphere of it in water has no strong, clear peak between 0.5 and 5 eV, but rises to 76 μm² per μm³ by 5 eV. The sphere's plasmon needs ε₁ near −3.5 and a small ε₂.", "From 3.61 eV to 4.33 eV, ε₁ is negative for one polarisation and positive for another, and that is the widest of several such stretches. But to count as hyperbolic it has to be larger in size than ε₂ in both, and no such range is 0.05 eV wide. Within that stretch it comes nearest at 3.84 eV, where ε is −1.7 + 7.9i at 50° from a and 0.58 + 9.2i at 28° from c."]}, "run_times": {"this_property": ["r²SCAN+rVV10 single point with independent-particle optics (12 atoms, 200 k-points, 100-point k-mesh for the optics, 209 bands, k·p interpolation between the k-points): 91 s on 16 vCPUs (Intel Xeon)."]}}